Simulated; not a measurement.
{"material": "amorphous Sn₆₉W₁₇Ga₁₄ oxide", "family": "amorphous oxide semiconductors", "design": {"base": "Sn", "second": "W", "second_percent": 17, "third": "Ga", "third_percent": 14, "fourth": null, "fourth_percent": 0}, "nominal_atomic_percent": {"Ga": 4.52, "O": 67.74, "Sn": 22.26, "W": 5.48}, "method": "One cell of this glass, which learned potentials quenched from the melt and DFT then relaxed. One cell's values scatter about the glass's. Springs kept the hot anions from pairing. So fast a quench leaves more disorder than a real glass has, and the composition may really crystallise or unmix. VASP then calculated the cells in r²SCAN+rVV10 at one k-point, without spin. A cell counts as relaxed if no force is over 0.15 eV/Å. A learned potential proposes how the ions follow a strain or a field, and directions in which it slides are pinned. That can leave one cell's modulus a fifth too high. The moduli are Voigt's averages, an upper bound. Neighbours are counted within 1.32 times the cation's usual distance to its three nearest anions, and their means are over the cations. The mean bond length averages each kind of bond's median. The formation energy is from the elements' crystals and molecules, whose runs had their own cutoff and k-meshes, with no correction. The electrons' responses are plain r²SCAN's. ε∞ is from our DFT code, by perturbation theory on a 3×3×3 mesh, with the cells as VASP had relaxed them. The ions' part of κ is VASP's, with Born charges from a finite field at one k-point. The spectrum is VASP's, of independent electrons on a 3×3×3 mesh, with the empty bands raised by HSE06's shift. Tauc's line is fitted where α is 30,000 to 200,000 per cm, and no gap is given where it ends well below the cells' lowest transitions. The index is at 633 nm, from our DFT code's ε∞, with that spectrum's dispersion.", "check_against_measurements": {"summary": "Against measurements on dense films and bulk glasses of oxides and oxynitrides, this method's mean error, and its root-mean-square error in a change, were: density 1% low and 5% (45 cases); Young's modulus 18% low and 21% (29 cases); index 1% high and 3% (34 cases); dielectric constant κ 3% low and 37% (76 cases); Tauc gap 13% low and 23% (31 cases, and 1 with no value). Over amorphous materials of all sorts, they were 1% high and 2% for 50 bond lengths, and 1% high and 13% for 53 coordination numbers. No formation energy or thermal conductivity was compared. Those cases had ε∞ from VASP's finite field at one k-point, so the index and κ with our DFT code's ε∞ haven't been compared with measurements.", "properties": {"density": {"bar": "met", "least_change_taken_as_resolved": "12%"}, "Young's modulus": {"bar": "missed, with an error in a change of 21% (23% among films), against a bar of 11% and 64% for predicting no change", "least_change_taken_as_resolved": "26%"}, "refractive index": {"bar": "missed, with an error in a change of 4.1% among films, against a bar of 3.5% and 19% for predicting no change", "least_change_taken_as_resolved": "7%"}, "dielectric constant κ": {"bar": "missed, with an error in a change of 37% (45% among films), against a bar of 15% and 90% for predicting no change", "least_change_taken_as_resolved": "57%"}, "mean bond length": {"bar": "missed, with an error in a change of 2.7% among films, against a bar of 2% and 22% for predicting no change", "least_change_taken_as_resolved": "4%"}, "mean coordination number": {"bar": "missed, with an error in a change of 13% (15% among films), against a bar of 10% and 69% for predicting no change", "least_change_taken_as_resolved": "17%"}}}, "atoms_in_the_cell": {"Ga": 4, "O": 68, "Sn": 22, "W": 6}, "density_g_per_cm3": 6.266, "youngs_modulus_gpa": 102.43, "mean_coordination": 5.625, "mean_bond_length_angstrom": 2.016, "formation_energy_ev_per_atom": -1.851, "static_dielectric_constant": 12.059, "refractive_index": 2.036, "tauc_gap_ev": 3.407, "bulk_modulus_gpa": 84.145, "shear_modulus_gpa": 39.484, "electronic_dielectric_constant": 3.97, "hse06_gap_between_levels_at_gamma_ev": 3.051, "failures": [], "structure_from_the_learned_potential": {"cubic_cell_side_angstrom": 11.087, "positions_angstrom": {"Ga": [[1.549, 4.482, 3.582], [6.801, 7.516, 1.876], [5.533, 4.422, 6.65], [2.146, 1.961, 2.234]], "O": [[0.803, 9.424, 4.291], [7.138, 3.532, 6.474], [6.419, 5.917, 7.23], [1.398, 0.812, 0.87], [1.039, 7.187, 5.664], [3.052, 10.046, 0.363], [5.81, 0.056, 0.154], [0.742, 4.711, 11.015], [10.047, 4.034, 6.566], [7.16, 0.547, 6.808], [6.324, 1.899, 9.378], [5.131, 9.866, 6.381], [0.024, 11.026, 6.214], [10.366, 7.344, 10.416], [7.724, 10.32, 4.807], [10.968, 5.459, 4.067], [8.341, 5.628, 5.039], [8.191, 6.648, 8.856], [0.729, 10.97, 9.702], [2.005, 6.938, 9.986], [4.414, 3.308, 7.655], [1.216, 2.431, 8.131], [0.297, 8.344, 8.225], [5.794, 8.934, 1.177], [2.238, 9.544, 6.337], [9.331, 9.189, 6.721], [4.714, 4.429, 5.03], [2.669, 6.013, 3.295], [10.084, 5.748, 1.557], [9.854, 6.674, 7.067], [5.905, 7.471, 3.47], [5.096, 4.682, 2.411], [10.631, 9.93, 1.099], [3.051, 9.46, 2.901], [3.388, 1.483, 9.872], [8.445, 0.281, 10.734], [8.846, 9.269, 9.374], [0.9, 3.418, 2.191], [5.49, 1.499, 4.928], [8.55, 3.792, 8.715], [5.964, 4.724, 9.748], [1.364, 0.669, 3.376], [5.468, 2.91, 0.564], [3.219, 10.013, 8.705], [4.04, 1.211, 2.249], [3.716, 7.497, 5.203], [0.986, 8.028, 2.075], [1.535, 4.121, 5.431], [2.976, 3.153, 3.423], [9.387, 1.403, 7.784], [7.463, 0.932, 2.186], [2.955, 1.443, 5.953], [2.218, 5.093, 7.667], [8.087, 3.396, 0.685], [6.191, 8.696, 9.341], [9.889, 1.739, 1.756], [0.026, 5.082, 8.667], [8.267, 8.412, 1.001], [5.411, 10.299, 3.643], [9.435, 7.566, 3.254], [6.262, 6.58, 0.277], [6.969, 3.067, 3.451], [7.648, 5.749, 2.333], [9.088, 1.438, 4.623], [3.225, 4.353, 10.135], [4.269, 7.086, 8.229], [9.368, 3.811, 2.984], [10.447, 2.487, 10.416]], "Sn": [[10.469, 3.089, 8.422], [0.177, 8.902, 6.304], [7.161, 9.589, 10.783], [7.538, 2.203, 7.871], [2.532, 3.15, 6.869], [10.196, 7.796, 1.305], [0.414, 5.47, 6.533], [9.069, 0.031, 6.234], [1.74, 0.125, 5.237], [6.498, 4.709, 0.868], [4.654, 6.083, 3.883], [10.449, 0.603, 0.082], [2.064, 7.829, 3.944], [3.81, 8.539, 7.059], [7.048, 1.63, 0.256], [10.364, 3.791, 1.008], [4.93, 2.833, 3.426], [6.052, 6.72, 9.201], [8.376, 5.228, 7.138], [4.694, 3.124, 9.718], [1.296, 10.099, 2.101], [4.626, 10.396, 1.765]], "W": [[1.731, 5.292, 9.641], [9.701, 7.83, 8.835], [9.215, 5.779, 3.495], [6.048, 10.869, 5.185], [2.525, 10.998, 9.976], [8.507, 2.133, 3.095]]}}, "structure_relaxed_by_dft": {"cubic_cell_side_angstrom": 11.043, "positions_angstrom": {"Ga": [[1.531, 4.467, 3.554], [6.758, 7.487, 1.876], [5.509, 4.406, 6.645], [2.135, 1.961, 2.197]], "O": [[0.75, 9.374, 4.266], [7.117, 3.515, 6.441], [6.398, 5.917, 7.188], [1.393, 0.825, 0.813], [1.059, 7.161, 5.657], [2.98, 9.981, 0.399], [5.782, 0.048, 0.163], [0.718, 4.745, 10.958], [10.008, 4.003, 6.527], [7.123, 0.546, 6.791], [6.306, 1.873, 9.356], [5.126, 9.817, 6.376], [0.026, 11.012, 6.173], [10.362, 7.326, 10.383], [7.727, 10.278, 4.788], [10.93, 5.461, 4.07], [8.285, 5.623, 5.029], [8.171, 6.611, 8.84], [0.689, 10.917, 9.636], [2.052, 6.937, 9.935], [4.41, 3.257, 7.638], [1.236, 2.414, 8.105], [0.323, 8.311, 8.19], [5.721, 8.863, 1.143], [2.239, 9.523, 6.301], [9.302, 9.153, 6.728], [4.675, 4.398, 5.027], [2.653, 5.996, 3.272], [10.026, 5.748, 1.548], [9.816, 6.659, 7.018], [5.894, 7.436, 3.489], [5.052, 4.675, 2.402], [10.577, 9.903, 1.111], [3.039, 9.442, 2.946], [3.378, 1.457, 9.851], [8.413, 0.284, 10.677], [8.809, 9.228, 9.35], [0.891, 3.42, 2.141], [5.475, 1.49, 4.894], [8.52, 3.787, 8.684], [5.946, 4.677, 9.69], [1.329, 0.667, 3.331], [5.447, 2.89, 0.587], [3.19, 9.933, 8.695], [4.018, 1.2, 2.231], [3.705, 7.474, 5.186], [0.997, 7.991, 2.054], [1.512, 4.076, 5.4], [2.952, 3.137, 3.412], [9.358, 1.382, 7.783], [7.448, 0.909, 2.191], [2.955, 1.431, 5.908], [2.24, 5.083, 7.628], [8.071, 3.389, 0.679], [6.15, 8.669, 9.277], [9.859, 1.73, 1.754], [0.039, 5.078, 8.611], [8.22, 8.388, 1.002], [5.419, 10.231, 3.62], [9.39, 7.556, 3.249], [6.228, 6.541, 0.261], [6.935, 3.078, 3.404], [7.607, 5.721, 2.327], [9.051, 1.473, 4.64], [3.211, 4.315, 10.124], [4.245, 7.033, 8.206], [9.349, 3.811, 2.985], [10.407, 2.492, 10.366]], "Sn": [[10.441, 3.074, 8.379], [0.184, 8.875, 6.279], [7.123, 9.543, 10.726], [7.51, 2.195, 7.85], [2.541, 3.135, 6.83], [10.153, 7.79, 1.301], [0.414, 5.445, 6.488], [9.036, 0.03, 6.222], [1.74, 0.122, 5.185], [6.471, 4.683, 0.879], [4.625, 6.059, 3.887], [10.399, 0.608, 0.071], [2.048, 7.802, 3.933], [3.796, 8.496, 7.044], [7.027, 1.615, 0.269], [10.307, 3.8, 0.981], [4.902, 2.821, 3.417], [6.031, 6.686, 9.165], [8.346, 5.21, 7.106], [4.675, 3.09, 9.693], [1.308, 10.055, 2.064], [4.601, 10.341, 1.767]], "W": [[1.749, 5.293, 9.594], [9.677, 7.793, 8.798], [9.168, 5.764, 3.488], [6.039, 10.816, 5.168], [2.484, 10.946, 9.947], [8.484, 2.134, 3.089]]}}, "run_times": ["r²SCAN response to a field in our DFT code, 4 runs (96 to 101 atoms): 29 to 34 s each on one H100."]}